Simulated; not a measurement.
{"formula": "CsReO4", "space_group": "Pnma", "property": "orbital make-up of the electronic states", "method": {"name": "r²SCAN, with Löwdin's projections of the states", "program": "our DFT code", "known_error": "In our tests on 61 crystals, our DFT code and VASP agreed within 0.05 eV on a centre and 1 point on a share nine times in ten, but another choice of orbitals often changes a share by 10 to 60% of itself, and typically moves a centre by 0.1 eV, or by 0.3 for an early metal's d and 0.7 for a metal's p."}, "notes": ["Our DFT code projects the states on free atoms' orbitals, made orthogonal by Löwdin's method, and our own script averages over energy, so counts and shares are approximate.", "A shell's centre is the mean energy of the middle 80% of its filled states, over all its element's atoms, and its marks are the means around their 10% and 90% points. Its count includes its share of the bonds, so a formally empty shell has one too.", "What a shell has below the lowest energy that is counted, as in the 2s bands of N, O and F, is left out, so its count can be short.", "Energies are from the valence-band top, and states are counted down to −12 eV, or −17 for Cs 5p. A shell may have gaps between its marks, so its centre is a mean and needn't be a level. Weight in a distant band can pull a mark far out, and the centre too.", "The shares of the highest filled and the lowest empty state are means over any states that are degenerate with them. Those within 0.3 eV can differ, since a flatter band nearby can outweigh that state.", "The rest of the states lies in shells that aren't named, such as most elements' outer s, or in no orbital, as between the atoms. Most metals' empty p shells aren't projected on, so their neighbours' counts and shares take in part of that weight.", "The empty d shell of Cs isn't projected on, so the other atoms' shares take in part of that weight.", "These states are calculated without spin–orbit coupling, which would split Cs 5p and Re 5d.", "The remaining notes are on the crystal's structure and ground state.", "The gap in r²SCAN is typically 20 to 30% too narrow, by our tests."], "values": {"filled_shells": {"Cs 5p": {"electrons_per_atom": 6.0, "centre_eV": -4.9, "lower_mark_eV": -5.3, "upper_mark_eV": -3.5}, "Re 5d": {"electrons_per_atom": 3.9, "centre_eV": -3.61, "lower_mark_eV": -4.3, "upper_mark_eV": -3.4}, "O 2p": {"electrons_per_atom": 4.7, "centre_eV": -1.49, "lower_mark_eV": -3.8, "upper_mark_eV": -0.1}}, "shares_within_0.3_eV_of_the_valence_band_top_percent": {"O 2p": 98, "the rest": 2}, "shares_within_0.3_eV_of_the_conduction_band_bottom_percent": {"Re 5d": 49, "O 2p": 46, "the rest": 5}, "shares_of_the_highest_filled_state_percent": {"O 2p": 98, "the rest": 2}, "shares_of_the_lowest_empty_state_percent": {"Re 5d": 48, "O 2p": 42, "the rest": 11}}, "structure": {"cell": {"a": 5.719, "b": 6.04, "c": 14.295}, "sites": [["Cs", "4c", 0.0267, 0.25, 0.1286], ["Re", "4c", 0.4543, 0.25, 0.882], ["O", "4c", 0.1266, 0.25, 0.5187], ["O", "4c", 0.1615, 0.25, 0.9136], ["O", "8d", 0.0134, 0.0163, 0.6836]], "relaxed_in": "r²SCAN", "starting_structure": "a calculated one from the Materials Project"}, "ground_state": {"method": "r²SCAN", "program": "our DFT code", "energy_above_hull_meV_per_atom": 0, "magnetic_order": "none"}, "notes_on_the_results": {"notes": ["The highest energy at which Cs 5p holds most of the states is −4.76 eV, and the next band begins 0.70 eV above that."]}, "run_times": {"this_property": ["Our DFT code, r²SCAN single point with density of states (24 atoms, 60 k-points, 360-point k-mesh for the density of states): 46 s on 16 vCPUs (AMD EPYC)."]}}